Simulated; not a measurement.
{"pair": "Tc–W", "atomic_numbers": [43, 74], "series": ["Short-range repulsion between Tc and another atom", "Short-range repulsion between W and another atom"], "about": "The energy of two neutral atoms as they're pushed together, over that of the separate atoms in the same method. It sets how an ion scatters and slows in plasma etching, sputtering and implantation. Each value is that of the lowest electronic state found with the nuclei at rest. A real collision can be too fast to stay in that state, and can eject electrons, and in a solid the neighbours change the last few eV.", "method": "All-electron calculations in PySCF, spin-unrestricted, with scalar relativity (spin-free X2C), Gaussian nuclei, density fitting and no spin–orbit coupling. The basis is Dyall's uncontracted all-electron triple-zeta one, to which we added even-tempered diffuse functions, and d and f functions in its gaps. It has no counterpoise correction. Of the functionals, r²SCAN is the main one, and only ωB97M-V has a term for dispersion.", "search": "At each distance r²SCAN searched the spins and the numbers of filled σ, π, δ and φ orbitals, in the like double-zeta basis, with real orbitals and the symmetry C2v. It moved one electron at a time, tried the neighbouring distances' configurations and orbitals, and tried opposite spins on the two atoms. The other methods ranked up to twelve of its configurations within 2 eV of its lowest, in that basis. Its own lowest few and each of theirs were then run in the triple-zeta basis, where each method gives its lowest. They all start from r²SCAN's orbitals, so they can miss a state that it puts higher or lacks, as where Hartree–Fock would part the two spins further, or slide into another of the same symmetry. No solution's stability was tested, so one may be a saddle point, and too high. For each free atom, up to eight within 2 eV were run in every method. A d-block atom was also run from every high-spin filling of its s and d orbitals, and of their hybrids. Under about 100 eV, Hartree–Fock then made a like search of its own for the pair, and gives the lower of its two results. MP2 and CCSD(T) weren't run on that search's states. Since r²SCAN doesn't keep Tc's d⁵s², every method, with MP2 and CCSD(T), was also run under about 15 eV from the free atoms' Hartree–Fock orbitals, with Tc in that state and any spins opposed, and gives its lowest result.", "correlated_methods": "CCSD(T) is unrestricted MP2 in the triple-zeta basis, plus the difference between CCSD(T) and MP2 in the double-zeta one, without its highest empty orbitals. For the pair it's the lowest over the configurations that are lowest in r²SCAN, ωB97M-V or MP2. A run with an amplitude over 0.6 has broken down, and isn't counted, for the pair or for an atom. CCSD(T) also needs the same Hartree–Fock determinant in both bases. So under 100 eV it isn't given where a jump in the difference between their MP2 correlation energies suggests otherwise, as at about 0.2% of points. MP2 and CCSD(T) correlate the outer 39 of the 117 electrons, and are given only at distances where a gap still lies between those and the rest. In MP2 tests of four heavy pairs that freeze shallow shells, that raised the repulsion by up to 4% at 20 to 110 eV, and by up to 16% at a few eV.", "formulas": "ZBL, Kr–C and Molière aren't calculations of this pair. They're the general screened Coulomb formulas that simulators of sputtering and implantation use, with the last two on Firsov's screening length, as in SDTrimSP's manual (Mutzke et al., report IPP 2019-02).", "numerical_checks": "A sample of 89 pairs was searched again, about twice as widely. Atoms with open d shells are the hardest to search, and there is one such atom in 39 of those pairs, and two in 14. Of the sample's 1845 distances, the second search was over 0.05 eV lower at 5 (at worst by 0.08 eV, for Mg–La at 2.2 Å, or 4% of its energy of 2.11 eV), and the first at 4 (at worst by 0.12 eV, for Br–Zr at 2 Å, or 7.1% of its energy of -1.67 eV). At 24 test geometries of 12 pairs, a much finer grid, exact integrals on the same density, and dropping fewer nearly dependent functions each moved r²SCAN's repulsion by at most 0.004 eV, and at most 0.7%.", "lab_check": "This sort of pair hasn't been checked against measurements, which we have only for pairs of noble gases. Pairs of noble gases missed our check against 26 curves of 14 pairs, which were fitted to the scattering of fast beams between 1954 and 1974, and mostly come from one review (Leonas, Sov. Phys. Usp. 15, 266 (1973)). At the middles of those curves, from 0.4 to 78 eV, r²SCAN's closest approach is off by a mean 5.4% (the mark was 5%, the signed mean is +3.7% and the worst 13%), CCSD(T)'s by 5.4% and the ZBL formula's by 9.7%. In its changes between pairs, of a mean 0.61 Å, r²SCAN is off by 21% (the mark was a third), with the right sign in 219 of the 222 over 0.1 Å.", "doubts": ["All the methods lack spin–orbit coupling, which is strong in W. In rough tests of six pairs with W, Pt, Pb or Bi (smeared r²SCAN without spin, in the double-zeta basis), it raised the repulsion by 8 to 48% at 2 to 5 eV, and moved it by up to 5% near 35 eV, and by at most 0.6% over 200 eV. So the last few eV are probably too low, and the free atom's spin needn't be the real one's.", "Some of these results are doubtful; see the notes after them."], "free_atoms_in_r²SCAN": {"Tc": {"spin": 5, "highest_filled_level_eV": -3.62}, "W": {"spin": 6, "highest_filled_level_eV": -4.3}}, "energies_eV": [{"distance_Å": 0.35, "r²SCAN": 10605.0, "LDA": 10580.9, "PBE0": 10599.3, "ωB97M-V": 10604.0, "Hartree–Fock": 10617.4, "ZBL": 11589.8, "Kr–C": 10377.7, "Molière": 11907.5}, {"distance_Å": 0.4, "r²SCAN": 7258.9, "LDA": 7238.5, "PBE0": 7254.1, "ωB97M-V": 7258.1, "Hartree–Fock": 7268.2, "ZBL": 7959.3, "Kr–C": 7054.9, "Molière": 8468.6}, {"distance_Å": 0.45, "r²SCAN": 5062.3, "LDA": 5045.8, "PBE0": 5058.5, "ωB97M-V": 5061.4, "Hartree–Fock": 5069.4, "ZBL": 5621.6, "Kr–C": 4927.2, "Molière": 6148.6}, {"distance_Å": 0.5, "r²SCAN": 3559.0, "LDA": 3545.8, "PBE0": 3555.7, "ωB97M-V": 3557.8, "Hartree–Fock": 3562.9, "ZBL": 4061.6, "Kr–C": 3518.8, "Molière": 4532.5}, {"distance_Å": 0.6, "r²SCAN": 1887.2, "LDA": 1877.6, "PBE0": 1885.4, "ωB97M-V": 1886.8, "Hartree–Fock": 1891.7, "ZBL": 2234.8, "Kr–C": 1892.2, "Molière": 2543.9}, {"distance_Å": 0.7, "r²SCAN": 1074.3, "LDA": 1066.8, "PBE0": 1073.3, "ωB97M-V": 1074.3, "Hartree–Fock": 1080.0, "ZBL": 1296.3, "Kr–C": 1073.0, "Molière": 1471.7}, {"distance_Å": 0.8, "r²SCAN": 626.0, "LDA": 619.7, "PBE0": 625.4, "ωB97M-V": 626.0, "Hartree–Fock": 632.3, "ZBL": 782.2, "Kr–C": 632.0, "Molière": 869.7}, {"distance_Å": 0.9, "r²SCAN": 366.4, "LDA": 361.1, "PBE0": 365.9, "ωB97M-V": 366.3, "Hartree–Fock": 372.8, "ZBL": 487.0, "Kr–C": 382.5, "Molière": 522.2}, {"distance_Å": 1.0, "r²SCAN": 215.7, "LDA": 211.3, "PBE0": 215.5, "ωB97M-V": 215.7, "Hartree–Fock": 222.1, "ZBL": 311.3, "Kr–C": 236.2, "Molière": 317.5}, {"distance_Å": 1.1, "r²SCAN": 127.3, "LDA": 123.3, "PBE0": 127.1, "ωB97M-V": 127.3, "Hartree–Fock": 133.8, "MP2": 126.5, "CCSD(T)": 129.1, "ZBL": 203.7, "Kr–C": 148.1, "Molière": 195.0}, {"distance_Å": 1.2, "r²SCAN": 74.33, "LDA": 70.36, "PBE0": 74.12, "ωB97M-V": 74.16, "Hartree–Fock": 81.08, "MP2": 71.06, "CCSD(T)": 73.83, "ZBL": 136.1, "Kr–C": 93.87, "Molière": 120.7}, {"distance_Å": 1.3, "r²SCAN": 41.89, "LDA": 38.01, "PBE0": 41.77, "ωB97M-V": 41.82, "Hartree–Fock": 49.37, "MP2": 38.19, "CCSD(T)": 41.32, "ZBL": 92.63, "Kr–C": 60.05, "Molière": 75.29}, {"distance_Å": 1.4, "r²SCAN": 22.1, "LDA": 18.26, "PBE0": 22.09, "ωB97M-V": 22.17, "Hartree–Fock": 30.16, "MP2": 17.77, "CCSD(T)": 21.45, "ZBL": 64.15, "Kr–C": 38.69, "Molière": 47.23}, {"distance_Å": 1.5, "r²SCAN": 10.2, "LDA": 6.398, "PBE0": 10.33, "ωB97M-V": 10.47, "Hartree–Fock": 18.82, "MP2": 6.091, "CCSD(T)": 9.475, "ZBL": 45.12, "Kr–C": 25.07, "Molière": 29.78}, {"distance_Å": 1.6, "r²SCAN": 3.254, "LDA": -0.518, "PBE0": 3.537, "ωB97M-V": 3.767, "Hartree–Fock": 11.95, "MP2": -2.825, "CCSD(T)": 2.52, "ZBL": 32.18, "Kr–C": 16.33, "Molière": 18.86}, {"distance_Å": 1.8, "r²SCAN": -2.56, "LDA": -6.259, "PBE0": -2.122, "ωB97M-V": -1.765, "Hartree–Fock": 5.295, "MP2": -7.078, "CCSD(T)": -2.846, "ZBL": 16.97, "Kr–C": 7.01, "Molière": 7.651}, {"distance_Å": 2.0, "r²SCAN": -3.674, "LDA": -7.023, "PBE0": -3.3, "ωB97M-V": -2.941, "Hartree–Fock": 2.427, "MP2": -3.103, "CCSD(T)": -3.833, "ZBL": 9.297, "Kr–C": 3.049, "Molière": 3.142}], "closest_approach": {"about": "The turning point of a head-on collision with that energy in the centre-of-mass frame, by interpolating each method's energies.", "values": [{"energy_eV": 1, "distance_Å": {"r²SCAN": 1.651, "LDA": 1.571, "PBE0": 1.66, "ωB97M-V": 1.668, "MP2": 1.547, "CCSD(T)": 1.635, "ZBL": 2.82, "Kr–C": 2.272, "Molière": 2.261}, "formulas'_errors_in_%_of_r²SCAN's_distance": {"ZBL": 70.8, "Kr–C": 37.6, "Molière": 36.9}, "of_the_methods_but_Hartree–Fock": {"spread_in_%_of_r²SCAN's_distance": 7.4, "against_ZBL": "all stop the atoms closer together"}}, {"energy_eV": 3, "distance_Å": {"r²SCAN": 1.605, "LDA": 1.542, "PBE0": 1.612, "ωB97M-V": 1.617, "Hartree–Fock": 1.945, "MP2": 1.528, "CCSD(T)": 1.59, "ZBL": 2.403, "Kr–C": 2.004, "Molière": 2.01}, "formulas'_errors_in_%_of_r²SCAN's_distance": {"ZBL": 49.7, "Kr–C": 24.8, "Molière": 25.2}, "of_the_methods_but_Hartree–Fock": {"spread_in_%_of_r²SCAN's_distance": 5.5, "against_ZBL": "all stop the atoms closer together"}}, {"energy_eV": 10, "distance_Å": {"r²SCAN": 1.502, "LDA": 1.464, "PBE0": 1.504, "ωB97M-V": 1.505, "Hartree–Fock": 1.642, "MP2": 1.463, "CCSD(T)": 1.494, "ZBL": 1.975, "Kr–C": 1.716, "Molière": 1.74}, "formulas'_errors_in_%_of_r²SCAN's_distance": {"ZBL": 31.5, "Kr–C": 14.2, "Molière": 15.8}, "of_the_methods_but_Hartree–Fock": {"spread_in_%_of_r²SCAN's_distance": 2.8, "against_ZBL": "all stop the atoms closer together"}}, {"energy_eV": 30, "distance_Å": {"r²SCAN": 1.354, "LDA": 1.335, "PBE0": 1.354, "ωB97M-V": 1.354, "Hartree–Fock": 1.401, "MP2": 1.334, "CCSD(T)": 1.351, "ZBL": 1.621, "Kr–C": 1.458, "Molière": 1.498}, "formulas'_errors_in_%_of_r²SCAN's_distance": {"ZBL": 19.7, "Kr–C": 7.7, "Molière": 10.7}, "of_the_methods_but_Hartree–Fock": {"spread_in_%_of_r²SCAN's_distance": 1.5, "against_ZBL": "all stop the atoms closer together"}}, {"energy_eV": 100, "distance_Å": {"r²SCAN": 1.145, "LDA": 1.138, "PBE0": 1.145, "ωB97M-V": 1.145, "Hartree–Fock": 1.158, "MP2": 1.141, "CCSD(T)": 1.146, "ZBL": 1.28, "Kr–C": 1.186, "Molière": 1.24}, "formulas'_errors_in_%_of_r²SCAN's_distance": {"ZBL": 11.7, "Kr–C": 3.5, "Molière": 8.2}, "of_the_methods_but_Hartree–Fock": {"spread_in_%_of_r²SCAN's_distance": 0.7, "against_ZBL": "all stop the atoms closer together"}}, {"energy_eV": 300, "distance_Å": {"r²SCAN": 0.938, "LDA": 0.935, "PBE0": 0.937, "ωB97M-V": 0.938, "Hartree–Fock": 0.942, "ZBL": 1.009, "Kr–C": 0.95, "Molière": 1.012}, "formulas'_errors_in_%_of_r²SCAN's_distance": {"ZBL": 7.6, "Kr–C": 1.3, "Molière": 7.9}, "of_the_methods_but_Hartree–Fock": {"spread_in_%_of_r²SCAN's_distance": 0.3, "against_ZBL": "all stop the atoms closer together"}}, {"energy_eV": 1000, "distance_Å": {"r²SCAN": 0.713, "LDA": 0.712, "PBE0": 0.713, "ωB97M-V": 0.713, "Hartree–Fock": 0.714, "ZBL": 0.751, "Kr–C": 0.713, "Molière": 0.773}, "formulas'_errors_in_%_of_r²SCAN's_distance": {"ZBL": 5.2, "Kr–C": 0.0, "Molière": 8.4}, "of_the_methods_but_Hartree–Fock": {"spread_in_%_of_r²SCAN's_distance": 0.2, "against_ZBL": "all stop the atoms closer together"}}, {"energy_eV": 3000, "distance_Å": {"r²SCAN": 0.526, "LDA": 0.525, "PBE0": 0.525, "ωB97M-V": 0.526, "Hartree–Fock": 0.526, "ZBL": 0.549, "Kr–C": 0.525, "Molière": 0.571}, "formulas'_errors_in_%_of_r²SCAN's_distance": {"ZBL": 4.5, "Kr–C": -0.2, "Molière": 8.6}, "of_the_methods_but_Hartree–Fock": {"spread_in_%_of_r²SCAN's_distance": 0.1, "against_ZBL": "all stop the atoms closer together"}}]}, "momentum_transfer_cross_section": {"about": "The classical scattering integral of 1 − cos θ over the impact area, at that energy in the centre-of-mass frame, by our own quadrature. A calculated curve counts only where it's positive, so the pair's attraction is left out. The nuclear stopping is the energy that the moving atom loses to one at rest, integrated over the impact area, and so is that area times half its loss in a head-on collision. It's for the elements' mean masses, and leaves out electronic stopping.", "values": [{"energy_eV": 100, "area_Å²": {"r²SCAN": 4.63, "LDA": 4.56, "PBE0": 4.62, "ωB97M-V": 4.62, "MP2": 4.58, "CCSD(T)": 4.62, "ZBL": 5.91, "Kr–C": 5.0, "Molière": 5.4}, "formulas'_errors_in_%_of_r²SCAN's_area": {"ZBL": 27.8, "Kr–C": 8.1, "Molière": 16.6}, "nuclear_stopping": {"Tc on W": {"energy_in_the_laboratory_eV": 153, "eV_Å²": {"r²SCAN": 322.0, "ZBL": 411.0}}, "W on Tc": {"energy_in_the_laboratory_eV": 288, "eV_Å²": {"r²SCAN": 604.0, "ZBL": 772.0}}}}, {"energy_eV": 300, "area_Å²": {"r²SCAN": 3.19, "LDA": 3.17, "PBE0": 3.18, "ωB97M-V": 3.19, "ZBL": 3.74, "Kr–C": 3.29, "Molière": 3.68}, "formulas'_errors_in_%_of_r²SCAN's_area": {"ZBL": 17.3, "Kr–C": 3.3, "Molière": 15.4}, "nuclear_stopping": {"Tc on W": {"energy_in_the_laboratory_eV": 460, "eV_Å²": {"r²SCAN": 665.0, "ZBL": 780.0}}, "W on Tc": {"energy_in_the_laboratory_eV": 863, "eV_Å²": {"r²SCAN": 1250.0, "ZBL": 1460.0}}}}, {"energy_eV": 1000, "area_Å²": {"r²SCAN": 1.92, "LDA": 1.91, "PBE0": 1.92, "ωB97M-V": 1.92, "ZBL": 2.13, "Kr–C": 1.92, "Molière": 2.23}, "formulas'_errors_in_%_of_r²SCAN's_area": {"ZBL": 11.1, "Kr–C": 0.1, "Molière": 16.3}, "nuclear_stopping": {"Tc on W": {"energy_in_the_laboratory_eV": 1533, "eV_Å²": {"r²SCAN": 1330.0, "ZBL": 1480.0}}, "W on Tc": {"energy_in_the_laboratory_eV": 2878, "eV_Å²": {"r²SCAN": 2500.0, "ZBL": 2780.0}}}}, {"energy_eV": 3000, "area_Å²": {"r²SCAN": 1.08, "LDA": 1.08, "PBE0": 1.08, "ωB97M-V": 1.08, "ZBL": 1.19, "Kr–C": 1.08, "Molière": 1.28}, "formulas'_errors_in_%_of_r²SCAN's_area": {"ZBL": 9.6, "Kr–C": -0.4, "Molière": 18.2}, "nuclear_stopping": {"Tc on W": {"energy_in_the_laboratory_eV": 4598, "eV_Å²": {"r²SCAN": 2260.0, "ZBL": 2470.0}}, "W on Tc": {"energy_in_the_laboratory_eV": 8633, "eV_Å²": {"r²SCAN": 4230.0, "ZBL": 4640.0}}}}]}, "electronic_states": {"about": "In r²SCAN. The screening is the energy as a share of the bare nuclei's repulsion. The spin is the excess of electrons with one spin over those with the other, or 2S. Where S² is well over S(S + 1), the determinant mixes several spin states, and its spin needn't be the true ground state's. Other methods' spins are given where their lowest configuration's differs. A dipole is positive if the second atom's end is. The next configuration's energy is over the lowest's, and is given only where one that was run lies within 1 eV. It has to differ in its numbers of σ, π, δ or φ electrons, or of doubly filled orbitals.", "values": [{"distance_Å": 0.35, "screening": 0.081, "electrons": "41 σ, 48 π, 24 δ, 4 φ", "spin": 1, "S²": 0.76, "highest_filled_level_eV": -4.06, "dipole_D": 2.81, "next_configuration_eV": 0.13, "starts_tried": 13}, {"distance_Å": 0.4, "screening": 0.0634, "electrons": "42 σ, 48 π, 23 δ, 4 φ", "spin": 1, "S²": 1.43, "highest_filled_level_eV": -3.33, "dipole_D": -1.18, "spin_in_other_methods": {"Hartree–Fock": 3}, "next_configuration_eV": 0.1, "starts_tried": 23}, {"distance_Å": 0.45, "screening": 0.0497, "electrons": "43 σ, 48 π, 22 δ, 4 φ", "spin": 3, "S²": 3.76, "highest_filled_level_eV": -2.89, "dipole_D": -0.49, "next_configuration_eV": 0.12, "starts_tried": 26}, {"distance_Å": 0.5, "screening": 0.0388, "electrons": "43 σ, 50 π, 20 δ, 4 φ", "spin": 3, "S²": 3.75, "highest_filled_level_eV": -3.26, "dipole_D": 0.49, "next_configuration_eV": 0.25, "starts_tried": 24}, {"distance_Å": 0.6, "screening": 0.0247, "electrons": "43 σ, 50 π, 20 δ, 4 φ", "spin": 3, "S²": 3.75, "highest_filled_level_eV": -3.28, "dipole_D": -2.65, "next_configuration_eV": 0.79, "starts_tried": 20}, {"distance_Å": 0.7, "screening": 0.0164, "electrons": "43 σ, 50 π, 20 δ, 4 φ", "spin": 3, "S²": 3.76, "highest_filled_level_eV": -3.68, "dipole_D": -2.04, "next_configuration_eV": 0.39, "starts_tried": 18}, {"distance_Å": 0.8, "screening": 0.0109, "electrons": "43 σ, 50 π, 20 δ, 4 φ", "spin": 3, "S²": 3.76, "highest_filled_level_eV": -3.58, "dipole_D": -0.29, "spin_in_other_methods": {"LDA": 1, "PBE0": 1, "ωB97M-V": 1, "Hartree–Fock": 1}, "next_configuration_eV": 0.08, "starts_tried": 19}, {"distance_Å": 0.9, "screening": 0.0072, "electrons": "44 σ, 49 π, 20 δ, 4 φ", "spin": 1, "S²": 1.14, "highest_filled_level_eV": -3.58, "dipole_D": -0.3, "next_configuration_eV": 0.31, "starts_tried": 18}, {"distance_Å": 1.0, "screening": 0.00471, "electrons": "44 σ, 49 π, 20 δ, 4 φ", "spin": 1, "S²": 1.05, "highest_filled_level_eV": -3.48, "dipole_D": -0.32, "next_configuration_eV": 0.34, "starts_tried": 18}, {"distance_Å": 1.1, "screening": 0.00306, "electrons": "44 σ, 49 π, 20 δ, 4 φ", "spin": 1, "S²": 1.04, "highest_filled_level_eV": -3.4, "dipole_D": -0.42, "next_configuration_eV": 0.19, "starts_tried": 18}, {"distance_Å": 1.2, "screening": 0.00195, "electrons": "45 σ, 48 π, 20 δ, 4 φ", "spin": 1, "S²": 0.76, "highest_filled_level_eV": -3.45, "dipole_D": -0.65, "next_configuration_eV": 0.01, "starts_tried": 33}, {"distance_Å": 1.3, "screening": 0.00119, "electrons": "45 σ, 48 π, 20 δ, 4 φ", "spin": 1, "S²": 0.76, "highest_filled_level_eV": -3.49, "dipole_D": -0.66, "next_configuration_eV": 0.26, "starts_tried": 32}, {"distance_Å": 1.4, "screening": 0.000675, "electrons": "45 σ, 48 π, 20 δ, 4 φ", "spin": 1, "S²": 0.76, "highest_filled_level_eV": -3.53, "dipole_D": -0.43, "next_configuration_eV": 0.52, "starts_tried": 24}, {"distance_Å": 1.5, "screening": 0.000334, "electrons": "45 σ, 48 π, 20 δ, 4 φ", "spin": 1, "S²": 0.76, "highest_filled_level_eV": -3.57, "dipole_D": -0.06, "next_configuration_eV": 0.49, "starts_tried": 24}, {"distance_Å": 1.6, "screening": 0.000114, "electrons": "45 σ, 48 π, 20 δ, 4 φ", "spin": 1, "S²": 0.78, "highest_filled_level_eV": -3.54, "dipole_D": 0.03, "next_configuration_eV": 0.3, "starts_tried": 32}, {"distance_Å": 1.8, "screening": -0.000101, "electrons": "45 σ, 48 π, 20 δ, 4 φ", "spin": 1, "S²": 0.81, "highest_filled_level_eV": -3.48, "dipole_D": -0.18, "next_configuration_eV": 0.09, "starts_tried": 34}, {"distance_Å": 2.0, "screening": -0.00016, "electrons": "45 σ, 48 π, 20 δ, 4 φ", "spin": 1, "S²": 2.11, "highest_filled_level_eV": -3.86, "dipole_D": -0.08, "spin_in_other_methods": {"MP2": 5}, "next_configuration_eV": 0.03, "starts_tried": 36}]}, "convergence_with_the_basis": [{"distance_Å": 0.5, "r²SCAN_eV": {"double_zeta": 3582.4, "triple_zeta": 3559.0, "quadruple_zeta": 3551.8}, "triple_over_quadruple_in_%": 0.2}, {"distance_Å": 0.9, "r²SCAN_eV": {"double_zeta": 370.7, "triple_zeta": 366.4, "quadruple_zeta": 363.4}, "triple_over_quadruple_in_%": 0.8}, {"distance_Å": 1.4, "r²SCAN_eV": {"double_zeta": 22.74, "triple_zeta": 22.1, "quadruple_zeta": 21.76}, "triple_over_quadruple_in_%": 1.5}, {"distance_Å": 1.6, "r²SCAN_eV": {"double_zeta": 3.571, "triple_zeta": 3.254, "quadruple_zeta": 3.142}, "triple_over_quadruple_in_%": 3.6}], "against_VASP": {"about": "How close VASP's PAW files can come. These are other runs than those above: r²SCAN without spin and with Fermi smearing of 0.3 eV, for the pair and its atoms, so that both codes treat spin and occupations alike. The values are free energies. VASP had its PBE-made files, a cubic box of 11 Å and the stated cutoff. Its error is against PySCF with all electrons, and includes those of its frozen cores, its overlapping spheres, its cutoff and its box, and that of PySCF's basis. The box's reached 3.5% in tests with Cs, at 3 eV. VASP's error is given as a percentage only where the all-electron repulsion is over 3 eV. A null is a run that didn't converge or finish, as VASP's may not where its spheres overlap far.", "values": [{"distance_Å": 1.1, "all_electrons_eV": 121.7, "VASP_eV": {"Tc and W at 400 eV": 12.91, "Tc_pv and W_sv at 400 eV": 132.3, "Tc_sv_GW and W_sv_GW at 900 eV": 131.6}, "error_in_%": {"Tc and W at 400 eV": -89.4, "Tc_pv and W_sv at 400 eV": 8.6, "Tc_sv_GW and W_sv_GW at 900 eV": 8.1}}, {"distance_Å": 1.2, "all_electrons_eV": 68.69, "VASP_eV": {"Tc and W at 400 eV": 1.869, "Tc_pv and W_sv at 400 eV": 74.68, "Tc_sv_GW and W_sv_GW at 900 eV": 75.26}, "error_in_%": {"Tc and W at 400 eV": -97.3, "Tc_pv and W_sv at 400 eV": 8.7, "Tc_sv_GW and W_sv_GW at 900 eV": 9.6}}, {"distance_Å": 1.3, "all_electrons_eV": 36.36, "VASP_eV": {"Tc and W at 400 eV": -4.347, "Tc_pv and W_sv at 400 eV": 39.16, "Tc_sv_GW and W_sv_GW at 900 eV": 39.97}, "error_in_%": {"Tc and W at 400 eV": -112.0, "Tc_pv and W_sv at 400 eV": 7.7, "Tc_sv_GW and W_sv_GW at 900 eV": 9.9}}, {"distance_Å": 1.4, "all_electrons_eV": 16.6, "VASP_eV": {"Tc and W at 400 eV": -7.786, "Tc_pv and W_sv at 400 eV": 17.75, "Tc_sv_GW and W_sv_GW at 900 eV": 18.38}, "error_in_%": {"Tc and W at 400 eV": -146.9, "Tc_pv and W_sv at 400 eV": 6.9, "Tc_sv_GW and W_sv_GW at 900 eV": 10.8}}, {"distance_Å": 1.5, "all_electrons_eV": 4.676, "VASP_eV": {"Tc and W at 400 eV": -9.716, "Tc_pv and W_sv at 400 eV": 5.207, "Tc_sv_GW and W_sv_GW at 900 eV": 5.522}, "error_in_%": {"Tc and W at 400 eV": -307.8, "Tc_pv and W_sv at 400 eV": 11.4, "Tc_sv_GW and W_sv_GW at 900 eV": 18.1}}, {"distance_Å": 1.6, "all_electrons_eV": -2.306, "VASP_eV": {"Tc and W at 400 eV": -10.6, "Tc_pv and W_sv at 400 eV": -1.903, "Tc_sv_GW and W_sv_GW at 900 eV": -1.897}}, {"distance_Å": 1.8, "all_electrons_eV": -8.152, "VASP_eV": {"Tc and W at 400 eV": -10.78, "Tc_pv and W_sv at 400 eV": -7.819, "Tc_sv_GW and W_sv_GW at 900 eV": -8.048}}, {"distance_Å": 2.0, "all_electrons_eV": -8.972, "VASP_eV": {"Tc and W at 400 eV": -9.773, "Tc_pv and W_sv at 400 eV": -8.831, "Tc_sv_GW and W_sv_GW at 900 eV": -8.942}}, {"distance_Å": 2.2, "all_electrons_eV": -7.995, "VASP_eV": {"Tc and W at 400 eV": -8.204, "Tc_pv and W_sv at 400 eV": -7.954, "Tc_sv_GW and W_sv_GW at 900 eV": -7.976}}, {"distance_Å": 2.4, "all_electrons_eV": -6.546, "VASP_eV": {"Tc and W at 400 eV": -6.576, "Tc_pv and W_sv at 400 eV": -6.524, "Tc_sv_GW and W_sv_GW at 900 eV": -6.524}}]}, "notes_on_the_results": {"doubts": ["r²SCAN's lowest free Tc atom has a hybrid of s and dz², where Hartree–Fock's and CCSD(T)'s is d⁵s². So their curves end in unlike atoms, and r²SCAN's last few eV are less sure, as are the formulas' errors against them.", "At 1.8 Å a coupled-cluster amplitude is over 0.25, so one determinant describes the pair poorly, and MP2 and CCSD(T) are less sure there.", "At 1.4, 1.5, 1.6, 1.8 Å MP2 is over 1.5 eV and over 10% from CCSD(T), so its second order isn't enough there."]}, "run_times": ["a free atom's levels in PySCF, in r²SCAN and then Hartree–Fock, to choose its frozen core, 2 runs (1 atoms): 6 to 18 s each on 16 vCPUs (AMD EPYC).", "all-electron runs of a free atom in PySCF: a search of its configurations in r²SCAN, and then LDA, PBE0, ωB97M-V, Hartree–Fock, MP2 and CCSD(T), 2 runs (1 atoms): 136 to 366 s each on 16 vCPUs (AMD EPYC, Intel Xeon).", "all-electron runs of the pair at each distance in PySCF: a search of its configurations in r²SCAN, and then LDA, PBE0, ωB97M-V, Hartree–Fock, MP2 and CCSD(T) (2 atoms): 25,191 s on 32 vCPUs (AMD EPYC).", "a search of the pair's configurations, in all-electron Hartree–Fock in PySCF (2 atoms): 5,755 s on 32 vCPUs (AMD EPYC).", "all-electron runs of a free atom in PySCF, from each high-spin filling of its s and d orbitals: r²SCAN, LDA, PBE0, ωB97M-V, Hartree–Fock, MP2 and CCSD(T), 2 runs (1 atoms): 236 to 411 s each on 16 vCPUs (AMD EPYC, Intel Xeon).", "all-electron runs of the pair in PySCF, in each method, from its free atoms' Hartree–Fock orbitals (2 atoms): 3,377 s on 16 vCPUs (AMD EPYC).", "all-electron r²SCAN single points without spin in PySCF, of the pair and its atoms (2 atoms): 464 s on 16 vCPUs (AMD EPYC)."]}